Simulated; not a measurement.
{"series": "dissociative adsorption, as the reaction changes (crystal: Si; face: (001)-2×1; cover of the other sites: none; strain: strained by −1.5% in its plane; at whichever two nearby dimer atoms give the lowest path (bare Si and bare Si))", "what_changes": "the reaction", "about": "These values are gathered from the members' own records, and the series may have further members that aren't given here. A pair of members is compared in the methods that have both. The methods disagree on it if two put it in opposite orders, each by more than any stated margin, and it's otherwise too close to tell if one is within that margin. Signs are counted likewise. A percentage is null where the mean size is within the margin. Agreement between methods doesn't show that they're right.", "quantities": [{"quantity": "the barrier from the lowest earlier minimum on the surface to the saddle, in eV", "methods_and_checks": ["Plane-wave PAW DFT on slabs in the DFT code, with no zero-point terms. A learned potential proposed the structures, r²SCAN+rVV10 converged them, and any other method is a single point on those. This sort of step missed our check against measurements. Against 3 measured activation energies of hydrides' and HCl's sticking on Si(001) and Ge(001), with zero-point terms added and the lowest of our mechanisms for each, r²SCAN+rVV10 was off by 0.33 eV on average (98% of their mean size), and too low in each. On the same structures the error was 0.26 eV (77%) in HSE06-D3(BJ), 0.21 eV (62%) in rev-vdW-DF2, 0.19 eV (57%) in RPBE. An apparent activation energy of sticking is only a rough measure of the saddle's energy from the gas. RPBE has no dispersion term, so can put a state that dispersion binds, as it does a large adsorbed molecule, far too high. The methods' agreement is therefore also counted without it."], "members": [{"member": "Ge₂H₆(g) → GeH₃* + GeH₃*", "note": "Its own record lists a doubt.", "r²SCAN+rVV10": 0.62, "HSE06-D3(BJ)": 0.55, "rev-vdW-DF2": 0.6, "RPBE": 0.82}, {"member": "SiHCl₃(g) → SiHCl₂* + Cl*", "r²SCAN+rVV10": 0.16, "HSE06-D3(BJ)": 0.12, "rev-vdW-DF2": 0.18, "RPBE": 0.25}, {"member": "SiH₂Cl₂(g) → SiH₂Cl* + Cl*", "r²SCAN+rVV10": 0.09, "HSE06-D3(BJ)": 0.09, "rev-vdW-DF2": 0.12, "RPBE": 0.13}, {"member": "Si₂H₆(g) → SiH₃* + SiH₃*", "note": "Its own record lists a doubt.", "r²SCAN+rVV10": 0.52, "HSE06-D3(BJ)": 0.45, "rev-vdW-DF2": 0.5, "RPBE": 0.61}], "agreement": {"margin": 0.03, "all methods but RPBE": {"on_each_member's_sign": {"agree": 4, "disagree": 0}, "on_each_pair's_order": {"agree": 5, "disagree": 0, "too_close_to_tell": 1}}, "all methods": {"on_each_member's_sign": {"agree": 4, "disagree": 0}, "on_each_pair's_order": {"agree": 5, "disagree": 0, "too_close_to_tell": 1}}, "HSE06-D3(BJ) against r²SCAN+rVV10": {"on_each_member's_sign": {"agree": 4, "disagree": 0}, "on_each_pair's_order": {"agree": 5, "disagree": 0, "too_close_to_tell": 1}, "mean_difference": -0.045, "mean_absolute_difference_as_percent_of_the_mean_size": 12.9, "mean_absolute_difference_in_changes_between_members_as_percent_of_their_mean_size": 12.3}, "rev-vdW-DF2 against r²SCAN+rVV10": {"on_each_member's_sign": {"agree": 4, "disagree": 0}, "on_each_pair's_order": {"agree": 6, "disagree": 0}, "mean_difference": 0.0025, "mean_absolute_difference_as_percent_of_the_mean_size": 6.5, "mean_absolute_difference_in_changes_between_members_as_percent_of_their_mean_size": 9.7}, "RPBE against r²SCAN+rVV10": {"on_each_member's_sign": {"agree": 4, "disagree": 0}, "on_each_pair's_order": {"agree": 6, "disagree": 0}, "mean_difference": 0.105, "mean_absolute_difference_as_percent_of_the_mean_size": 30.2, "mean_absolute_difference_in_changes_between_members_as_percent_of_their_mean_size": 24.6}}}, {"quantity": "the largest rise on the whole way from the reactants to the products, any desorption included, in eV", "methods_and_checks": ["Plane-wave PAW DFT on slabs in the DFT code, with no zero-point terms. A learned potential proposed the structures, r²SCAN+rVV10 converged them, and any other method is a single point on those. This sort of step missed our check against measurements. Against 3 measured activation energies of hydrides' and HCl's sticking on Si(001) and Ge(001), with zero-point terms added and the lowest of our mechanisms for each, r²SCAN+rVV10 was off by 0.33 eV on average (98% of their mean size), and too low in each. On the same structures the error was 0.26 eV (77%) in HSE06-D3(BJ), 0.21 eV (62%) in rev-vdW-DF2, 0.19 eV (57%) in RPBE. An apparent activation energy of sticking is only a rough measure of the saddle's energy from the gas. RPBE has no dispersion term, so can put a state that dispersion binds, as it does a large adsorbed molecule, far too high. The methods' agreement is therefore also counted without it."], "members": [{"member": "Ge₂H₆(g) → GeH₃* + GeH₃*", "note": "Its own record lists a doubt.", "r²SCAN+rVV10": 0.62, "HSE06-D3(BJ)": 0.55, "rev-vdW-DF2": 0.6, "RPBE": 0.82}, {"member": "SiHCl₃(g) → SiHCl₂* + Cl*", "r²SCAN+rVV10": 0.16, "HSE06-D3(BJ)": 0.12, "rev-vdW-DF2": 0.18, "RPBE": 0.41}, {"member": "SiH₂Cl₂(g) → SiH₂Cl* + Cl*", "r²SCAN+rVV10": 0.09, "HSE06-D3(BJ)": 0.09, "rev-vdW-DF2": 0.12, "RPBE": 0.24}, {"member": "Si₂H₆(g) → SiH₃* + SiH₃*", "note": "Its own record lists a doubt.", "r²SCAN+rVV10": 0.52, "HSE06-D3(BJ)": 0.45, "rev-vdW-DF2": 0.5, "RPBE": 0.76}], "agreement": {"margin": 0.03, "all methods but RPBE": {"on_each_member's_sign": {"agree": 4, "disagree": 0}, "on_each_pair's_order": {"agree": 5, "disagree": 0, "too_close_to_tell": 1}}, "all methods": {"on_each_member's_sign": {"agree": 4, "disagree": 0}, "on_each_pair's_order": {"agree": 5, "disagree": 0, "too_close_to_tell": 1}}, "HSE06-D3(BJ) against r²SCAN+rVV10": {"on_each_member's_sign": {"agree": 4, "disagree": 0}, "on_each_pair's_order": {"agree": 5, "disagree": 0, "too_close_to_tell": 1}, "mean_difference": -0.045, "mean_absolute_difference_as_percent_of_the_mean_size": 12.9, "mean_absolute_difference_in_changes_between_members_as_percent_of_their_mean_size": 12.3}, "rev-vdW-DF2 against r²SCAN+rVV10": {"on_each_member's_sign": {"agree": 4, "disagree": 0}, "on_each_pair's_order": {"agree": 6, "disagree": 0}, "mean_difference": 0.0025, "mean_absolute_difference_as_percent_of_the_mean_size": 6.5, "mean_absolute_difference_in_changes_between_members_as_percent_of_their_mean_size": 9.7}, "RPBE against r²SCAN+rVV10": {"on_each_member's_sign": {"agree": 4, "disagree": 0}, "on_each_pair's_order": {"agree": 6, "disagree": 0}, "mean_difference": 0.21, "mean_absolute_difference_as_percent_of_the_mean_size": 60.4, "mean_absolute_difference_in_changes_between_members_as_percent_of_their_mean_size": 17.4}}}, {"quantity": "the saddle's energy from the gas, in eV", "methods_and_checks": ["Plane-wave PAW DFT on slabs in the DFT code, with no zero-point terms. A learned potential proposed the structures, r²SCAN+rVV10 converged them, and any other method is a single point on those. This sort of step missed our check against measurements. Against 3 measured activation energies of hydrides' and HCl's sticking on Si(001) and Ge(001), with zero-point terms added and the lowest of our mechanisms for each, r²SCAN+rVV10 was off by 0.33 eV on average (98% of their mean size), and too low in each. On the same structures the error was 0.26 eV (77%) in HSE06-D3(BJ), 0.21 eV (62%) in rev-vdW-DF2, 0.19 eV (57%) in RPBE. An apparent activation energy of sticking is only a rough measure of the saddle's energy from the gas. RPBE has no dispersion term, so can put a state that dispersion binds, as it does a large adsorbed molecule, far too high. The methods' agreement is therefore also counted without it."], "members": [{"member": "Ge₂H₆(g) → GeH₃* + GeH₃*", "note": "Its own record lists a doubt.", "r²SCAN+rVV10": -0.06, "HSE06-D3(BJ)": -0.32, "rev-vdW-DF2": -0.04, "RPBE": 0.84}, {"member": "SiHCl₃(g) → SiHCl₂* + Cl*", "r²SCAN+rVV10": -0.24, "HSE06-D3(BJ)": -0.44, "rev-vdW-DF2": -0.22, "RPBE": 0.41}, {"member": "SiH₂Cl₂(g) → SiH₂Cl* + Cl*", "r²SCAN+rVV10": -0.37, "HSE06-D3(BJ)": -0.52, "rev-vdW-DF2": -0.32, "RPBE": 0.24}, {"member": "Si₂H₆(g) → SiH₃* + SiH₃*", "note": "Its own record lists a doubt.", "r²SCAN+rVV10": -0.11, "HSE06-D3(BJ)": -0.39, "rev-vdW-DF2": -0.1, "RPBE": 0.76}], "agreement": {"margin": 0.03, "all methods but RPBE": {"on_each_member's_sign": {"agree": 4, "disagree": 0}, "on_each_pair's_order": {"agree": 6, "disagree": 0}}, "all methods": {"on_each_member's_sign": {"agree": 0, "disagree": 4}, "on_each_pair's_order": {"agree": 6, "disagree": 0}}, "HSE06-D3(BJ) against r²SCAN+rVV10": {"on_each_member's_sign": {"agree": 4, "disagree": 0}, "on_each_pair's_order": {"agree": 6, "disagree": 0}, "mean_difference": -0.223, "mean_absolute_difference_as_percent_of_the_mean_size": 114.1, "mean_absolute_difference_in_changes_between_members_as_percent_of_their_mean_size": 42.5}, "rev-vdW-DF2 against r²SCAN+rVV10": {"on_each_member's_sign": {"agree": 4, "disagree": 0}, "on_each_pair's_order": {"agree": 6, "disagree": 0}, "mean_difference": 0.025, "mean_absolute_difference_as_percent_of_the_mean_size": 12.8, "mean_absolute_difference_in_changes_between_members_as_percent_of_their_mean_size": 11.3}, "RPBE against r²SCAN+rVV10": {"on_each_member's_sign": {"agree": 0, "disagree": 4}, "on_each_pair's_order": {"agree": 6, "disagree": 0}, "mean_difference": 0.757, "mean_absolute_difference_as_percent_of_the_mean_size": 388.5, "mean_absolute_difference_in_changes_between_members_as_percent_of_their_mean_size": 102.8}}}, {"quantity": "the adsorption energy, in eV", "methods_and_checks": ["Plane-wave PAW DFT on slabs in the DFT code, with no zero-point terms. A learned potential proposed the structures, r²SCAN+rVV10 converged them, and any other method is a single point on those. This sort of step missed our check against measurements. Against 3 measured activation energies of hydrides' and HCl's sticking on Si(001) and Ge(001), with zero-point terms added and the lowest of our mechanisms for each, r²SCAN+rVV10 was off by 0.33 eV on average (98% of their mean size), and too low in each. On the same structures the error was 0.26 eV (77%) in HSE06-D3(BJ), 0.21 eV (62%) in rev-vdW-DF2, 0.19 eV (57%) in RPBE. An apparent activation energy of sticking is only a rough measure of the saddle's energy from the gas. RPBE has no dispersion term, so can put a state that dispersion binds, as it does a large adsorbed molecule, far too high. The methods' agreement is therefore also counted without it."], "members": [{"member": "Ge₂H₆(g) → GeH₃* + GeH₃*", "note": "Its own record lists a doubt.", "r²SCAN+rVV10": -0.68, "HSE06-D3(BJ)": -0.88, "rev-vdW-DF2": -0.65, "RPBE": 0.02}, {"member": "SiHCl₃(g) → SiHCl₂* + Cl*", "r²SCAN+rVV10": -0.41, "HSE06-D3(BJ)": -0.56, "rev-vdW-DF2": -0.4, "RPBE": 0.16}, {"member": "SiH₂Cl₂(g) → SiH₂Cl* + Cl*", "r²SCAN+rVV10": -0.46, "HSE06-D3(BJ)": -0.6, "rev-vdW-DF2": -0.43, "RPBE": 0.11}, {"member": "Si₂H₆(g) → SiH₃* + SiH₃*", "note": "Its own record lists a doubt.", "r²SCAN+rVV10": -0.63, "HSE06-D3(BJ)": -0.84, "rev-vdW-DF2": -0.6, "RPBE": 0.14}], "agreement": {"margin": 0.03, "all methods but RPBE": {"on_each_member's_sign": {"agree": 4, "disagree": 0}, "on_each_pair's_order": {"agree": 5, "disagree": 0, "too_close_to_tell": 1}}, "all methods": {"on_each_member's_sign": {"agree": 0, "disagree": 3, "too_close_to_tell": 1}, "on_each_pair's_order": {"agree": 3, "disagree": 0, "too_close_to_tell": 3}}, "HSE06-D3(BJ) against r²SCAN+rVV10": {"on_each_member's_sign": {"agree": 4, "disagree": 0}, "on_each_pair's_order": {"agree": 6, "disagree": 0}, "mean_difference": -0.175, "mean_absolute_difference_as_percent_of_the_mean_size": 32.1, "mean_absolute_difference_in_changes_between_members_as_percent_of_their_mean_size": 26.5}, "rev-vdW-DF2 against r²SCAN+rVV10": {"on_each_member's_sign": {"agree": 4, "disagree": 0}, "on_each_pair's_order": {"agree": 5, "disagree": 0, "too_close_to_tell": 1}, "mean_difference": 0.025, "mean_absolute_difference_as_percent_of_the_mean_size": 4.6, "mean_absolute_difference_in_changes_between_members_as_percent_of_their_mean_size": 6.1}, "RPBE against r²SCAN+rVV10": {"on_each_member's_sign": {"agree": 0, "disagree": 3, "too_close_to_tell": 1}, "on_each_pair's_order": {"agree": 4, "disagree": 0, "too_close_to_tell": 2}, "mean_difference": 0.653, "mean_absolute_difference_as_percent_of_the_mean_size": 119.7, "mean_absolute_difference_in_changes_between_members_as_percent_of_their_mean_size": 74.5}}}, {"quantity": "the reaction energy, in eV", "methods_and_checks": ["Plane-wave PAW DFT on slabs in the DFT code, with no zero-point terms. A learned potential proposed the structures, r²SCAN+rVV10 converged them, and any other method is a single point on those. This sort of step missed our check against measurements. Against 3 measured activation energies of hydrides' and HCl's sticking on Si(001) and Ge(001), with zero-point terms added and the lowest of our mechanisms for each, r²SCAN+rVV10 was off by 0.33 eV on average (98% of their mean size), and too low in each. On the same structures the error was 0.26 eV (77%) in HSE06-D3(BJ), 0.21 eV (62%) in rev-vdW-DF2, 0.19 eV (57%) in RPBE. An apparent activation energy of sticking is only a rough measure of the saddle's energy from the gas. RPBE has no dispersion term, so can put a state that dispersion binds, as it does a large adsorbed molecule, far too high. The methods' agreement is therefore also counted without it."], "members": [{"member": "Ge₂H₆(g) → GeH₃* + GeH₃*", "note": "Its own record lists a doubt.", "r²SCAN+rVV10": -2.54, "HSE06-D3(BJ)": -2.73, "rev-vdW-DF2": -2.32, "RPBE": -1.69}, {"member": "SiHCl₃(g) → SiHCl₂* + Cl*", "r²SCAN+rVV10": -2.42, "HSE06-D3(BJ)": -2.65, "rev-vdW-DF2": -2.27, "RPBE": -1.47}, {"member": "SiH₂Cl₂(g) → SiH₂Cl* + Cl*", "r²SCAN+rVV10": -2.3, "HSE06-D3(BJ)": -2.48, "rev-vdW-DF2": -2.14, "RPBE": -1.48}, {"member": "Si₂H₆(g) → SiH₃* + SiH₃*", "note": "Its own record lists a doubt.", "r²SCAN+rVV10": -2.54, "HSE06-D3(BJ)": -2.72, "rev-vdW-DF2": -2.34, "RPBE": -1.72}], "agreement": {"margin": 0.03, "all methods but RPBE": {"on_each_member's_sign": {"agree": 4, "disagree": 0}, "on_each_pair's_order": {"agree": 5, "disagree": 0, "too_close_to_tell": 1}}, "all methods": {"on_each_member's_sign": {"agree": 4, "disagree": 0}, "on_each_pair's_order": {"agree": 4, "disagree": 0, "too_close_to_tell": 2}}, "HSE06-D3(BJ) against r²SCAN+rVV10": {"on_each_member's_sign": {"agree": 4, "disagree": 0}, "on_each_pair's_order": {"agree": 5, "disagree": 0, "too_close_to_tell": 1}, "mean_difference": -0.195, "mean_absolute_difference_as_percent_of_the_mean_size": 8.0, "mean_absolute_difference_in_changes_between_members_as_percent_of_their_mean_size": 19.0}, "rev-vdW-DF2 against r²SCAN+rVV10": {"on_each_member's_sign": {"agree": 4, "disagree": 0}, "on_each_pair's_order": {"agree": 5, "disagree": 0, "too_close_to_tell": 1}, "mean_difference": 0.182, "mean_absolute_difference_as_percent_of_the_mean_size": 7.4, "mean_absolute_difference_in_changes_between_members_as_percent_of_their_mean_size": 29.8}, "RPBE against r²SCAN+rVV10": {"on_each_member's_sign": {"agree": 4, "disagree": 0}, "on_each_pair's_order": {"agree": 4, "disagree": 0, "too_close_to_tell": 2}, "mean_difference": 0.86, "mean_absolute_difference_as_percent_of_the_mean_size": 35.1, "mean_absolute_difference_in_changes_between_members_as_percent_of_their_mean_size": 50.0}}}]}